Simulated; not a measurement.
{"formula": "TlCoCrF6", "space_group": "Cm", "property": "Bader charges", "method": {"name": "r²SCAN+U (U = 2.3 eV on Co and 1 eV on Cr), with Bader's analysis of the density", "program": "our DFT code", "known_error": "In our tests on over 100 crystals, our DFT code's and VASP's mean charges of an element differed by 0.01 e in the median, and by about 0.3 e at most, in perchlorates, where our DFT code's match a calculation with all the electrons."}, "notes": ["Sites are numbered by element in the order of the structure's list, and are given only where an element's atoms differ by 0.05 e or more.", "A Bader charge is not an oxidation state: in a salt it's usually smaller, and in an alloy it also counts how the atoms share the space.", "Our own script averages the atoms' charges, and gives any maximum of the density on a bond between two like atoms of a non-metal or metalloid to those atoms.", "The values leave out spin–orbit coupling.", "The remaining notes are on the crystal's structure and ground state.", "In our tests on five chlorides and bromides, the gap in r²SCAN with a U was up to 1.5 eV too narrow. We have tested no fluoride, whose gap may be several eV too narrow.", "r²SCAN+U can choose the wrong magnetic order, or give one to a crystal that really has none.", "With a U, an order of the d orbitals can distort a crystal far more than it really does."], "caution": "The crystal's structure or ground state is in some doubt; see the notes after the results.", "values": {"mean_charges_e": {"Tl": 0.91, "Co": 1.57, "Cr": 2.07, "F": -0.76}, "charges_of_unlike_sites_e": {"F1": -0.79, "F2": -0.73, "F3": -0.73, "F4": -0.79, "F5": -0.75, "F6": -0.76, "F7": -0.76, "F8": -0.75}, "mean_basin_volumes_Å3": {"Tl": 34.0, "Co": 9.1, "Cr": 7.4, "F": 14.3}}, "structure": {"cell": {"a": 12.681, "b": 7.318, "c": 7.312, "beta": 125.04}, "sites": [["Tl", "2a", 0, 0, 0], ["Tl", "2a", 0.1884, 0, 0.6877], ["Co", "4b", 0.343, 0.2496, 0.4388], ["Cr", "2a", 0.5928, 0, 0.4441], ["Cr", "2a", 0.5934, 0, 0.9446], ["F", "2a", 0.2613, 0, 0.3819], ["F", "2a", 0.534, 0, 0.1355], ["F", "2a", 0.6522, 0, 0.7532], ["F", "2a", 0.9243, 0, 0.537], ["F", "4b", 0.2119, 0.3103, 0.1133], ["F", "4b", 0.2175, 0.3155, 0.5204], ["F", "4b", 0.4685, 0.1842, 0.7714], ["F", "4b", 0.474, 0.19, 0.3751]], "relaxed_in": "r²SCAN+U (U = 2.3 eV on Co and 1 eV on Cr)", "starting_structure": "a calculated one from the Alexandria database"}, "ground_state": {"method": "r²SCAN+U", "program": "our DFT code", "energy_above_hull_meV_per_atom": 6, "magnetic_order": "ferrimagnetic", "kind_of_order_is_decided_in_this_method": false}, "notes_on_the_results": {"notes": ["The remaining notes are on the crystal's structure and ground state.", "The crystal's structure is within 0.1 Å of space group Ima2.", "The crystal's relaxation began in space group Imma with 18 atoms in the primitive cell, and didn't keep that symmetry.", "The magnetic order is undecided, since the lowest states are too close to rank with confidence.", "The gap depends on the order: in r²SCAN+U and on the same k-points, another state, with a net moment of 3.0 μB per formula unit, has a gap that is 0.41 eV wider."]}, "run_times": {"this_property": ["Our DFT code, r²SCAN+U single point with Bader charges (36 atoms, 72 k-points, spin-polarised): 3.7 min on 16 vCPUs (Intel Xeon)."]}}